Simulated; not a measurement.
{"material": "amorphous Tm₀.₆Al₀.₄O₁.₅ on GaN", "family": "amorphous insulators on GaN and silicon carbide", "design": {"channel": "GaN", "host": "Tm", "guest": "Al", "share": 0.4, "nitrogen": 0}, "what": "one cell of amorphous Tm₀.₆Al₀.₄O₁.₅", "formula": "Al17Tm25O63", "method": "Quenched from the melt with the learned potential PET-MAD, which also gave the vibrations, and relaxed with its cell in r²SCAN (our DFT code). The gap with vibrations is from one snapshot, so its difference from the gap at rest is noisy. A gap is at Γ. It passes over one filled level for every 20 anions, and up to as many empty ones that are spread over fewer than ten atoms. The optical permittivity is from r²SCAN in VASP.", "check_against_measurements": {"summary": "Barriers for holes were compared with 18 photoemission values from three groups, mostly of simple oxides on GaN. A change of insulator within one group's values was 0.63 eV off, against 1.03 eV for predicting no change, but among the metal oxides alone it was hardly better than predicting no change. Barriers for electrons failed the same check (1.6 eV off, no better than no change), and oxynitrides, the interface's own dipole and the other properties are unchecked.", "properties": {"barrier for holes": {"bar": "missed, with an error in a change of 0.63 eV, where 0.5 was allowed and predicting no change gives 1.03", "least_change_taken_as_resolved": "0.65 eV"}}, "failed": {"barrier for electrons": "an error in a change of 1.63 eV, against a bar of 0.50 and 1.60 for predicting no change"}}, "known_limit": "Against 12 measured cases on GaN and SiC, ten of this method's conduction edges were within about 0.8 eV, as often high as low. MgO's was about 3 eV too low, and that of an oxide of Al and Ti 1.5 eV too high. So a change in the barrier for electrons between insulators was no better than predicting none. Where our DFT code holds a lanthanide's 4f shell in the core, it uses pslibrary's PAW files with an added f projector. That projector was set by agreement with VASP, so a repeat in VASP isn't wholly independent.", "caveats": ["The learned potential treated Tm as Lu. DFT has Tm with its 4f shell in the core, so the edges leave out any 4f levels.", "By our own rule, a cell is partly crystallised if its cations' strongest Bragg peak is over half a perfect crystal's. Glassy ones have 0.15 to 0.4 of it, and some lie between.", "The hybrid's gaps of these glasses can miss those of real films by about 2 eV either way. Silica's is 9.9 eV against a measured 8.9 (Afanas'ev and Stesmans, 2000), and MgO's barriers on GaN are 2.3 eV for holes and 0.1 for electrons, against a measured 1.2 and 2.8 (Supardan and colleagues, 2019)."], "quench_ps": 14.4, "partly_crystallised": false, "density_g_cm3": 6.805, "optical_permittivity_zz": 3.283, "gap_ev": {"r2scan": 4.15, "hse06": 5.163, "dielectric_dependent_pbe0": 6.413, "dielectric_dependent_pbe0_with_vibrations": 6.189}, "cations": {"Al": {"anions_around": 4.118, "median_bond_angstrom": 1.772}, "Tm": {"anions_around": 6.32, "median_bond_angstrom": 2.244}}, "largest_force_left_ev_angstrom": 0.017, "structure_from_learned_potential": {"lattice_angstrom": [[11.152, 0.0, 0.0], [0.0, 11.152, 0.0], [0.0, 0.0, 11.152]], "sites_fractional": [["O", 0.1156, 0.1257, 0.0186], ["Al", 0.1853, 0.0442, 0.9035], ["Tm", 0.1152, 0.8029, 0.7836], ["Tm", 0.7624, 0.8653, 0.0132], ["Al", 0.402, 0.2726, 0.4763], ["Al", 0.5932, 0.1656, 0.6582], ["O", 0.9575, 0.2802, 0.1163], ["O", 0.5626, 0.9459, 0.0135], ["O", 0.7256, 0.6793, 0.0487], ["O", 0.3707, 0.1988, 0.342], ["O", 0.8441, 0.8888, 0.4122], ["O", 0.8903, 0.4296, 0.8382], ["Tm", 0.2676, 0.0601, 0.2707], ["Tm", 0.6052, 0.6865, 0.8133], ["O", 0.3314, 0.2474, 0.095], ["Tm", 0.9751, 0.0595, 0.1403], ["Al", 0.7688, 0.3787, 0.5089], ["Tm", 0.9687, 0.2368, 0.3991], ["Al", 0.5488, 0.9306, 0.1788], ["Al", 0.6744, 0.9492, 0.6896], ["O", 0.0114, 0.589, 0.0932], ["O", 0.3638, 0.4851, 0.9876], ["O", 0.488, 0.6825, 0.9701], ["O", 0.9451, 0.8747, 0.0678], ["O", 0.7107, 0.8999, 0.1886], ["Al", 0.7496, 0.1065, 0.891], ["Tm", 0.4502, 0.8209, 0.3945], ["O", 0.2664, 0.338, 0.5291], ["O", 0.6237, 0.4958, 0.8814], ["Tm", 0.8712, 0.5788, 0.9581], ["O", 0.9168, 0.6775, 0.5921], ["O", 0.3672, 0.6235, 0.3789], ["Tm", 0.3771, 0.6175, 0.1912], ["O", 0.8587, 0.1944, 0.8173], ["O", 0.7354, 0.0767, 0.6212], ["Tm", 0.0605, 0.7658, 0.1698], ["O", 0.1748, 0.8895, 0.9335], ["Tm", 0.3815, 0.8445, 0.9986], ["Tm", 0.7693, 0.7035, 0.4511], ["O", 0.9526, 0.8906, 0.7223], ["O", 0.0281, 0.6372, 0.8399], ["O", 0.0697, 0.9311, 0.2751], ["O", 0.4918, 0.3867, 0.4133], ["Tm", 0.9234, 0.5016, 0.2502], ["Tm", 0.2552, 0.2459, 0.7013], ["O", 0.1029, 0.1599, 0.2755], ["O", 0.394, 0.0041, 0.1387], ["O", 0.7667, 0.608, 0.2902], ["O", 0.3487, 0.0277, 0.8825], ["Tm", 0.9321, 0.0751, 0.6788], ["Tm", 0.1769, 0.5797, 0.9565], ["O", 0.3621, 0.2638, 0.8549], ["O", 0.4637, 0.7927, 0.2018], ["O", 0.5773, 0.9741, 0.341], ["Tm", 0.7216, 0.3547, 0.7937], ["Al", 0.3036, 0.3425, 0.9718], ["O", 0.589, 0.7167, 0.4478], ["Al", 0.3718, 0.7015, 0.705], ["Tm", 0.0182, 0.2745, 0.9049], ["O", 0.2875, 0.4456, 0.232], ["O", 0.671, 0.3057, 0.6171], ["O", 0.0659, 0.399, 0.3337], ["Tm", 0.2253, 0.4833, 0.4153], ["O", 0.7994, 0.098, 0.038], ["O", 0.9163, 0.3483, 0.5673], ["O", 0.3023, 0.9487, 0.4148], ["O", 0.7868, 0.4535, 0.1099], ["O", 0.2546, 0.6704, 0.8007], ["O", 0.5293, 0.0103, 0.6824], ["O", 0.6204, 0.1878, 0.836], ["Al", 0.0418, 0.6878, 0.4913], ["Tm", 0.006, 0.4868, 0.682], ["Al", 0.9964, 0.9411, 0.4161], ["Tm", 0.5275, 0.5514, 0.5053], ["O", 0.796, 0.7099, 0.8371], ["O", 0.4873, 0.5984, 0.6858], ["O", 0.718, 0.5255, 0.5301], ["O", 0.127, 0.5749, 0.5525], ["O", 0.7391, 0.9606, 0.8347], ["O", 0.2377, 0.7103, 0.0938], ["O", 0.2504, 0.9492, 0.681], ["O", 0.0913, 0.838, 0.5082], ["O", 0.5832, 0.237, 0.1217], ["Al", 0.3957, 0.96, 0.7461], ["Al", 0.6931, 0.5743, 0.1585], ["Al", 0.7409, 0.9761, 0.3223], ["Tm", 0.4532, 0.3308, 0.2268], ["O", 0.8367, 0.1042, 0.2898], ["O", 0.0027, 0.0744, 0.5026], ["O", 0.3415, 0.7673, 0.5663], ["O", 0.1247, 0.3681, 0.7601], ["O", 0.8046, 0.3437, 0.3536], ["O", 0.4451, 0.2067, 0.6101], ["Al", 0.8529, 0.7703, 0.7059], ["Al", 0.2404, 0.8841, 0.539], ["O", 0.7083, 0.8038, 0.6459], ["O", 0.1536, 0.3884, 0.9933], ["Al", 0.5127, 0.5292, 0.9868], ["Tm", 0.7685, 0.2577, 0.168], ["Tm", 0.1446, 0.3135, 0.1746], ["Tm", 0.4731, 0.1339, 0.9959], ["O", 0.0091, 0.6655, 0.3398], ["O", 0.1102, 0.1248, 0.7835], ["O", 0.4475, 0.8178, 0.7901], ["O", 0.5445, 0.5136, 0.1463]]}, "structure_after_r2scan": {"lattice_angstrom": [[11.029, -0.153, 0.115], [-0.153, 11.316, 0.033], [0.115, 0.033, 11.129]], "sites_fractional": [["O", 0.1179, 0.1259, 0.0253], ["Al", 0.1854, 0.0433, 0.9107], ["Tm", 0.114, 0.8041, 0.7944], ["Tm", 0.7586, 0.8598, 0.0108], ["Al", 0.4025, 0.2688, 0.4737], ["Al", 0.5929, 0.1604, 0.6523], ["O", 0.9595, 0.2864, 0.1143], ["O", 0.566, 0.9507, 0.0114], ["O", 0.736, 0.6787, 0.0651], ["O", 0.3628, 0.2022, 0.3385], ["O", 0.843, 0.8892, 0.4088], ["O", 0.8909, 0.4253, 0.8428], ["Tm", 0.2619, 0.0571, 0.2714], ["Tm", 0.6025, 0.685, 0.7973], ["O", 0.3344, 0.2532, 0.0902], ["Tm", 0.9704, 0.0575, 0.1423], ["Al", 0.7652, 0.3825, 0.5089], ["Tm", 0.9632, 0.2338, 0.4031], ["Al", 0.5483, 0.9378, 0.1779], ["Al", 0.6772, 0.9499, 0.6879], ["O", 0.0107, 0.592, 0.0919], ["O", 0.369, 0.4909, 0.9835], ["O", 0.5004, 0.6876, 0.9671], ["O", 0.943, 0.8784, 0.0656], ["O", 0.7124, 0.9105, 0.186], ["Al", 0.748, 0.1068, 0.892], ["Tm", 0.4504, 0.8194, 0.3949], ["O", 0.27, 0.3371, 0.5308], ["O", 0.6323, 0.5007, 0.8778], ["Tm", 0.8648, 0.5762, 0.9579], ["O", 0.9164, 0.677, 0.5944], ["O", 0.3709, 0.6203, 0.3781], ["Tm", 0.3783, 0.6189, 0.1887], ["O", 0.8578, 0.1958, 0.8127], ["O", 0.739, 0.0764, 0.6162], ["Tm", 0.059, 0.7699, 0.1633], ["O", 0.1759, 0.8902, 0.9449], ["Tm", 0.3854, 0.8438, 0.9987], ["Tm", 0.7727, 0.7023, 0.4526], ["O", 0.9578, 0.8871, 0.7226], ["O", 0.0251, 0.6337, 0.8415], ["O", 0.0715, 0.9314, 0.2737], ["O", 0.4946, 0.384, 0.4102], ["Tm", 0.9261, 0.4998, 0.2517], ["Tm", 0.2557, 0.2417, 0.7025], ["O", 0.0964, 0.1593, 0.2776], ["O", 0.3948, 0.0088, 0.1386], ["O", 0.7627, 0.5945, 0.3014], ["O", 0.3493, 0.0283, 0.8804], ["Tm", 0.934, 0.0693, 0.6853], ["Tm", 0.1743, 0.5771, 0.9595], ["O", 0.3648, 0.2671, 0.8518], ["O", 0.4615, 0.7978, 0.199], ["O", 0.575, 0.9743, 0.3425], ["Tm", 0.722, 0.3508, 0.7898], ["Al", 0.309, 0.3484, 0.9673], ["O", 0.5898, 0.7187, 0.4513], ["Al", 0.3655, 0.7026, 0.7011], ["Tm", 0.0151, 0.2723, 0.9089], ["O", 0.2886, 0.4467, 0.2293], ["O", 0.6669, 0.3012, 0.6139], ["O", 0.0651, 0.3952, 0.334], ["Tm", 0.2255, 0.4774, 0.4153], ["O", 0.8052, 0.1069, 0.0358], ["O", 0.9119, 0.3568, 0.5695], ["O", 0.304, 0.9503, 0.4161], ["O", 0.7858, 0.4522, 0.1136], ["O", 0.2513, 0.6731, 0.8043], ["O", 0.531, 0.0073, 0.6808], ["O", 0.6189, 0.1839, 0.8364], ["Al", 0.0435, 0.6868, 0.4909], ["Tm", 0.009, 0.4846, 0.6859], ["Al", 0.9976, 0.9404, 0.4177], ["Tm", 0.5237, 0.5503, 0.5008], ["O", 0.7924, 0.7137, 0.8417], ["O", 0.4758, 0.5975, 0.6802], ["O", 0.7137, 0.5255, 0.5386], ["O", 0.1285, 0.5754, 0.5486], ["O", 0.747, 0.9646, 0.8304], ["O", 0.2398, 0.7089, 0.0915], ["O", 0.2467, 0.9431, 0.6849], ["O", 0.0893, 0.8373, 0.5046], ["O", 0.5846, 0.241, 0.1172], ["Al", 0.3944, 0.9575, 0.7457], ["Al", 0.695, 0.5694, 0.1668], ["Al", 0.7391, 0.9774, 0.3245], ["Tm", 0.4543, 0.3341, 0.2232], ["O", 0.8348, 0.1078, 0.2932], ["O", 0.0039, 0.0717, 0.5051], ["O", 0.3366, 0.7692, 0.5638], ["O", 0.1228, 0.3616, 0.7577], ["O", 0.8036, 0.3433, 0.3553], ["O", 0.4426, 0.1966, 0.6046], ["Al", 0.8544, 0.7698, 0.7078], ["Al", 0.238, 0.8849, 0.5403], ["O", 0.7101, 0.8049, 0.6482], ["O", 0.1568, 0.3876, 0.9905], ["Al", 0.5207, 0.5361, 0.9851], ["Tm", 0.7701, 0.2588, 0.1681], ["Tm", 0.1472, 0.3091, 0.1733], ["Tm", 0.472, 0.1378, 0.9938], ["O", 0.0046, 0.6664, 0.3402], ["O", 0.1095, 0.1197, 0.7905], ["O", 0.4452, 0.8168, 0.7866], ["O", 0.5438, 0.5157, 0.1455]]}, "run_times": ["r²SCAN and HSE06 on the channel's crystal in our DFT code (4 atoms): 11 s on 16 vCPUs (Intel Xeon).", "melt, quench and vibrations of the glass with PET-MAD, 6 runs (105 atoms): 1,740 to 2,199 s each on 4 vCPUs (AMD EPYC).", "r²SCAN relaxation of the glass in our DFT code, 6 runs (105 atoms): 150 to 764 s each on 16 vCPUs (Intel Xeon).", "levels of the glass in our DFT code, once with HSE06 and twice with dielectric-dependent PBE0, 6 runs (105 atoms): 295 to 700 s each on 16 vCPUs (Intel Xeon).", "melt and quench of the insulator on the channel with PET-MAD, 10 runs (287 atoms): 1,107 to 1,743 s each on 16 vCPUs (AMD EPYC, Intel Xeon).", "r²SCAN relaxation of the stack in our DFT code, 10 runs (377 atoms): 542 to 1,659 s each on 16 vCPUs (Intel Xeon)."]}